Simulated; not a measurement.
{"formula": "Cr3Rh", "space_group": "Pm-3n", "property": "Raman spectrum", "method": {"name": "harmonic modes at Γ, from force constants by displacements in r²SCAN", "program": "The DFT code, with our own scripts for the modes and their symmetries", "known_error": "In our tests on 8 metals, half of 23 measured Raman lines were met within 2.1%, but three were 13 to 15% off."}, "notes": ["The lines' areas aren't calculated.", "The magnetic order has less symmetry than the atoms, and the modes are averaged over its domains, so any splitting that it causes is left out.", "Scattering by magnons is left out.", "The k-points can move a metal's low modes far: in our tests a denser mesh raised one by half in one metal, and made a large imaginary one real in another.", "The remaining notes are on the crystal's structure and ground state.", "r²SCAN puts the magnetic metals Cr, Fe and Co too low in energy beside many of their compounds, so one that has been made can seem unstable, most of all where that element is among its competing phases.", "r²SCAN can give a metal moments that are too large, or that the real one lacks, and can choose the wrong order."], "caution": "Some of these results are doubtful; see the notes after them.", "values": {"lines_allowed_by_symmetry": 2, "strongest_line_cm-1": null, "strongest_line_percent_of_area": null, "strongest_line_efficiency_1e-9_per_cm_per_sr": null, "total_efficiency_1e-9_per_cm_per_sr": null, "lines": [{"frequency_cm-1": 225, "symmetry": "T2g", "kinetic_energy_and_motion": "Cr 100%"}, {"frequency_cm-1": 274, "symmetry": "Eg", "kinetic_energy_and_motion": "Cr 100%"}], "optical_modes_by_where_symmetry_allows_them": {"Raman": "Eg + T2g", "infrared": "2T1u", "neither Raman nor infrared": "A2g + T1g + 2T2u"}}, "structure": {"cell": {"a": 4.747}, "sites": [["Cr", "6c", 0.25, 0, 0.5], ["Rh", "2a", 0, 0, 0]], "relaxed_in": "r²SCAN", "starting_structure": "a calculated one from the Materials Project"}, "ground_state": {"method": "r²SCAN", "program": "dft", "energy_above_hull_meV_per_atom": 142, "magnetic_order": "antiferromagnetic"}, "notes_on_the_results": {"notes": ["In r²SCAN the crystal has no gap, so any laser would be in resonance.", "A separate calculation of its harmonic spectrum, by frozen waves, found no imaginary mode at its own wavevectors.", "The remaining notes are on the crystal's structure and ground state.", "In its magnetic order, a distortion strains the crystal by up to 1.1%, which is averaged out in the structure that is given."]}, "run_times": {"this_property": ["r²SCAN finite-difference Γ-point phonons with their ground state (8 atoms, 864 k-points, spin-polarised): 11 min on 16 vCPUs (AMD EPYC)."]}}